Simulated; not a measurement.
{"formula": "C26H28CdN4O8", "space_group": "P-1", "property": "effective masses", "method": {"name": "r²SCAN+rVV10 without spin–orbit coupling or phonons, as the bare bands' conductivity masses, averaged over each edge's carriers at 300 K", "program": "The DFT code and BoltzTraP2 26.3.1"}, "notes": ["A carrier's mass is the harmonic mean over directions.", "The distance to the next band is the least at one k-point, among the states within 0.1 eV of the edge.", "A density-of-states mass gives the effective density of states at 300 K, and can lie under the conductivity mass where a band isn't parabolic.", "Values are capped at 50 mₑ. A heavier mass is only rough, and the interpolation's noise can make it far too light.", "Coordinates of k are in the reciprocal axes of the conventional cell.", "The remaining notes are on the crystal's structure and ground state.", "The gap in r²SCAN+rVV10 is typically 20 to 30% too narrow, by our tests."], "caution": "Some of these results are doubtful; see the notes after them.", "structure": {"cell": {"a": 7.337, "b": 8.698, "c": 11.028, "alpha": 95.07, "beta": 102.85, "gamma": 112.11}, "sites": [["N", "2i", 0.127, 0.2812, 0.994], ["N", "2i", 0.2772, 0.5604, 0.0555], ["H", "2i", -0.0084, 0.312, 0.2058], ["H", "2i", 0.0677, 0.4636, 0.4196], ["H", "2i", 0.0963, 0.1387, 0.7437], ["H", "2i", 0.2493, 0.3401, 0.2643], ["H", "2i", 0.2154, 0.0852, 0.4226], ["H", "2i", 0.2391, 0.3252, 0.5982], ["H", "2i", 0.2292, 0.6837, 0.453], ["H", "2i", 0.3393, 0.5319, 0.4568], ["H", "2i", 0.3161, 0.9326, 1.002], ["H", "2i", 0.3264, 0.6761, 0.1119], ["H", "2i", 0.3553, 0.0151, 0.8831], ["H", "2i", 0.3533, 0.1019, 0.6546], ["H", "2i", 0.4105, 0.6347, 0.6684], ["H", "2i", 0.4477, 0.7691, 0.8847], ["Cd", "1a", 0, 0, 0], ["C", "2i", 0.1507, 0.3972, 0.2149], ["C", "2i", 0.1819, 0.4104, 0.0873], ["C", "2i", 0.1727, 0.2748, 0.7737], ["C", "2i", 0.1908, 0.3511, 0.8948], ["C", "2i", 0.2093, 0.5592, 0.4092], ["C", "2i", 0.2518, 0.38, 0.6936], ["C", "2i", 0.2869, 0.5282, 0.9329], ["C", "2i", 0.3399, 0.048, 0.4576], ["C", "2i", 0.3405, 0.9819, 0.2316], ["C", "2i", 0.3486, 0.5562, 0.733], ["C", "2i", 0.3697, 0.6335, 0.8539], ["C", "2i", 0.4152, 0.0562, 0.5861], ["C", "2i", 0.424, 0.9916, 0.3705], ["O", "2i", 0.2156, 0.0477, 0.2005], ["O", "2i", 0.2009, 0.5608, 0.2803], ["O", "2i", 0.2478, 0.9524, 0.9206], ["O", "2i", 0.402, 0.9096, 0.154]], "relaxed_in": "r²SCAN+rVV10", "starting_structure": "a measured one from the Crystallography Open Database"}, "values": {"electron_mass_mₑ": 24, "electron_masses_by_direction_mₑ": {"at 8° from a": 11, "at 9° from the normal to the ab plane": 43, "at 10° from the normal to the ac plane": "over 50"}, "electron_density_of_states_mass_mₑ": 12, "effective_density_of_conduction_states_at_300_K_per_cm3": 1.1e+21, "conduction_bottom_at": "zone-boundary point k = (−0.5, 0.5, 0.5)", "distance_to_the_next_conduction_band_eV": 1.0, "hole_mass_mₑ": 10, "hole_masses_by_direction_mₑ": {"at 7° from a": 4.6, "at 7° from c": 15, "at 4° from the normal to the ac plane": "over 50"}, "hole_density_of_states_mass_mₑ": 7.1, "effective_density_of_valence_states_at_300_K_per_cm3": 4.7e+20, "valence_top_at": "zone-boundary point k = (0.5, 0, 0)", "distance_to_the_next_valence_band_eV": 0.17}, "ground_state": {"method": "r²SCAN+rVV10", "program": "dft", "energy_above_hull_meV_per_atom": 161, "magnetic_order": "none"}, "notes_on_the_results": {"notes": ["The conduction band comes within 0.02 eV of its bottom at the zone-boundary point k = (0.5, 0, 0) too.", "Electrons, whose edge lies at the zone-boundary point k = (−0.5, 0.5, 0.5): 10.6 mₑ at 8° from a, 43.3 at 9° from the normal to the ab plane and 160 at 10° from the normal to the ac plane, with a harmonic mean of 24.4. Their band comes within 0.02 eV of that edge at the zone-boundary point k = (0.5, 0, 0), where the gap counts as direct. Their density-of-states mass, with all bands and valleys, is 12.2 mₑ. At the edge's own wavevector, the next band lies 1.11 eV higher. Among the states within 0.1 eV of the edge, that vertical distance falls to about 1.00 eV.", "Holes, whose edge lies at the zone-boundary point k = (0.5, 0, 0): 4.64 mₑ at 7° from a, 15.0 at 7° from c and 58 at 4° from the normal to the ac plane, with a harmonic mean of 10.0. Their density-of-states mass, with all bands and valleys, is 7.05 mₑ. At the edge's own wavevector, the next band lies 0.32 eV lower. Among the states within 0.1 eV of the edge, that vertical distance falls to about 0.17 eV."], "on_the_method": {"known_error": "We have no test on bands as narrow as its electrons' and holes', whose masses depend strongly on the functional, and whose real carriers often hop as small polarons."}}, "run_times": {"this_property": ["r²SCAN+rVV10 single point with band energies, 5 runs (67 atoms, 18 k-points): from 12 s (bands at 1 k-point) to 59 s (bands at 320 k-points) on 16 vCPUs (AMD EPYC), summing to 3.3 min.", "BoltzTraP2, band interpolation and Boltzmann transport (67 atoms, 5 bands, 210 irreducible k-points): 3 s on 4 vCPUs (AMD EPYC).", "Together these used 53 vCPU-minutes."]}}